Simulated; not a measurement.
{"formula": "Sr2Ir3AgGe4", "space_group": "P-4m2", "property": "orbital make-up of the electronic states", "method": {"name": "r²SCAN, with Löwdin's projections of the states", "program": "our DFT code", "known_error": "In our tests on 61 crystals, our DFT code and VASP agreed within 0.05 eV on a centre and 1 point on a share nine times in ten, but another choice of orbitals often changes a share by 10 to 60% of itself, and typically moves a centre by 0.1 eV, or by 0.3 for an early metal's d and 0.7 for a metal's p."}, "notes": ["Our DFT code projects the states on free atoms' orbitals, made orthogonal by Löwdin's method, and our own script averages over energy, so counts and shares are approximate.", "A shell's centre is the mean energy of the middle 80% of its filled states, over all its element's atoms, and its marks are the means around their 10% and 90% points. Its count includes its share of the bonds, so a formally empty shell has one too.", "Energies are from the Fermi level, and states are counted down to −12 eV, or −17 for Ge 4s and Ge 4p. A shell may have gaps between its marks, so its centre is a mean and needn't be a level. Weight in a distant band can pull a mark far out, and the centre too.", "Densities of states are of both spins, and are converged to about 5%, except beside narrow peaks and in dips. Those at the Fermi level are averaged over about 0.1 eV, so beside a steep edge they take in its tail.", "The rest of the states lies in shells that aren't named, such as most elements' outer s, or in no orbital, as between the atoms. Most metals' empty p shells aren't projected on, so their neighbours' counts and shares take in part of that weight.", "The empty d shell of Sr is projected on for the shares, and not for the counts.", "The d shell of Sr is wide enough to take in part of the neighbours' states, so its weight at the Fermi level can be too high.", "These states are calculated without spin–orbit coupling, which would split Ir 5d."], "structure": {"cell": {"a": 4.38, "c": 10.132}, "sites": [["Sr", "2g", 0, 0.5, 0.2556], ["Ir", "1a", 0, 0, 0], ["Ir", "2g", 0, 0.5, 0.6216], ["Ag", "1b", 0.5, 0.5, 0], ["Ge", "1c", 0.5, 0.5, 0.5], ["Ge", "1d", 0, 0, 0.5], ["Ge", "2g", 0, 0.5, 0.8655]], "relaxed_in": "r²SCAN", "starting_structure": "a calculated one from the Alexandria database"}, "values": {"filled_shells": {"Ir 5d": {"electrons_per_atom": 8.2, "centre_eV": -2.75, "lower_mark_eV": -4.9, "upper_mark_eV": -1.0}, "Ag 4d": {"electrons_per_atom": 9.7, "centre_eV": -5.7, "lower_mark_eV": -6.4, "upper_mark_eV": -4.1}, "Ge 4s": {"electrons_per_atom": 1.5, "centre_eV": -9.15, "lower_mark_eV": -10.7, "upper_mark_eV": -3.6}, "Ge 4p": {"electrons_per_atom": 3.0, "centre_eV": -3.57, "lower_mark_eV": -6.3, "upper_mark_eV": -0.6}}, "states_at_the_fermi_level_per_eV_per_atom": 0.57, "mean_states_per_eV_per_atom_in_ranges_from_the_fermi_level": {"−1.5 to 0 eV": 0.5, "−0.3 to 0 eV": 0.58, "0 to 0.3 eV": 0.59, "0 to 1.5 eV": 0.44}, "shares_at_the_fermi_level_percent": {"Ir 5d": 36, "Ge 4p": 34, "Sr 4d": 18, "Ge 4s": 3, "Ag 4d": 2, "the rest": 7}, "states_at_the_fermi_level_per_eV_per_atom_of_its_element": {"Sr 4d": 0.5, "Ir 5d": 0.69, "Ag 4d": 0.098, "Ge 4s": 0.045, "Ge 4p": 0.48}}, "ground_state": {"method": "r²SCAN", "program": "our DFT code", "energy_above_hull_meV_per_atom": 113, "magnetic_order": "none"}, "notes_on_the_results": {"notes": ["Within 1.5 eV of the Fermi level the density of states, per eV and atom and averaged over about 0.1 eV, is highest (0.62) at +0.15 eV. Within 1.5 eV of the Fermi level it is lowest (0.30) at the upper end of that range."]}, "run_times": {"this_property": ["Our DFT code, r²SCAN single point with density of states, 2 runs (10 atoms, 256 k-points, 1,575-point k-mesh for the density of states): 32 to 40 s each on 16 vCPUs.", "Of these, the runs added for the analysis of the shells (methods run: r²SCAN) used 11 vCPU-minutes.", "Of these, the runs added for the analysis of the Fermi level (methods run: r²SCAN) used 8.5 vCPU-minutes.", "A calculation may also rest on runs that weren't added for it."]}}